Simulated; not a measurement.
{"material": "rutile TiO₂ with 1 Ga for Ti and 1 Ta for Ti in 8 formula units, in the lowest arrangement found, stress-free", "wanted": "its permittivity, soft modes and gap, as a capacitor's dielectric", "series": ["rutile TiO₂ with 1 M for Ti and 1 Ta for Ti in 8 formula units, in the lowest arrangement found, stress-free: M changes", "rutile TiO₂ with 1 Ga for Ti in 8 formula units, made neutral, in the lowest arrangement found, stress-free: what makes it neutral changes", "rutile TiO₂ with 1 Ga for Ti and 1 M for Ti in 8 formula units, in the lowest arrangement found, stress-free: M changes", "rutile TiO₂ with n times 1 Ga for Ti and 1 Ta for Ti, in the lowest arrangement found, stress-free: the share changes"], "method": "Plane-wave PAW DFT in VASP 6.6.1 (a patched build, r10), at 0 K and without spin, in a neutral periodic cell, Ti₆GaTaO₁₆. It has a cutoff of 600 eV, mostly the GW potentials, a correction for Pulay stress, and 16 k-points, moved a quarter of a step off Γ. The learned potential PET-MAD relaxed all 4 distinct arrangements of the added and missing atoms. It then searched for distortions from 37 shaken starts, and PBEsol relaxed its lowest 3 minima and went on from the lowest. As the cell repeats, its added Ga and Ta atoms form endless rows of sites under 4.7 Å apart. Each functional relaxed the atoms and the lattice itself, and went on downhill wherever a vibration at Γ was unstable, alone or with a strain, whose stiffness was taken from the learned potential. So only distortions with this cell's period were tried. Force constants are by central differences: along all 69 directions in PBEsol, and along the soft and polar ones (12 in r²SCAN+rVV10 and 14 in the LDA) in the others, with PBEsol's between the rest. Optical permittivities and Born charges are by perturbation theory, which VASP doesn't have for meta-GGAs. So each permittivity that is labelled r²SCAN+rVV10 has that functional's structure and forces, but PBEsol's optical part and Born charges on that structure. For fields of 1 MV/cm, the atoms are relaxed at fixed strain under the field's forces on their zero-field Born charges, with the symmetry that the field leaves. Gaps are on a finer mesh through Γ. A hybrid's is for the r²SCAN+rVV10 structure, as PBEsol's gap there plus the hybrid's change from it on a coarse mesh. The dielectric-dependent hybrid is PBE0 with its share of exact exchange set to 1 over PBEsol's mean optical permittivity there. In r²SCAN+rVV10 the force on an atom of Ga has a numerical ripple as it crosses the real-space grid. That was measured by sliding the whole crystal rigidly, at one k-point, and taken off the force constants, though some of it remains in the structure and in the values in a field. ", "definitions": "Permittivities are relative and at fixed strain, for one domain with classical ions at 0 K, and have no part from moving walls, hopping defects or carriers. a, b and c are the conventional axes of the ideal rutile structure, as this cell deforms them. Where it shears them, values along a, b and c are along the three perpendicular directions that lie nearest to them. A mean is a third of the trace. A numerical range is for every force constant being 0.1 eV/Å² stiffer or softer, and a permittivity is given as over a value where a direction that carries a dipole is too flat to resolve. The permittivity between two fields is the change in electric displacement over the change in field, each applied to the relaxed cell. An axis's soft mode is the lowest transverse vibration that gives at least a tenth of the ions' permittivity along it, or else the one that gives most. Where several give about a tenth, a slight change in the forces can change which that is. A negative frequency is an imaginary one. A polar distortion is one that allows a polarisation which the ions on their ideal sites wouldn't, and may be only a dopant's off-centring. Shifts are from the nearest ideal sites, less the anions' mean shift. Their polarisation has no part from the electrons, and includes that of the atoms that move around a dopant or vacancy, which isn't ferroelectricity. Space groups hold within 0.012 Å, and coordinations are Hoppe's effective ones. A cell's framework is the bonds of the cations on Ti's sites, up to 1.3 times each one's mean length. The cell counts as its phase while it keeps most of the ideal framework's bonds, gains few others, and keeps roughly its shape, so it may be tilted, distorted, or rebuilt around a dopant.", "known_errors": ["Against measurements, where the first method is judged by marks that were set beforehand. In these checks alone, a cell with any polar distortion counts as having a 1/ε of 0, since none of the measured crystals is ferroelectric.", "1/ε of rutile, anatase, SnO₂ and GeO₂ at room temperature, in r²SCAN+rVV10, PBEsol and the LDA: 7 values are off by a mean 27%, 31% and 21%, or with signs −23%, −31% and −19% (mark 20%). That misses.", "1/ε of rutile, titanates and BaZrO₃ under 50 K, in r²SCAN+rVV10, PBEsol and the LDA: 6 values are off by a mean 32%, 49% and 31%, or with signs −27%, −49% and −2.7% (mark 20%). That misses.", "1/ε between undoped oxides or their axes, in r²SCAN+rVV10, PBEsol and the LDA: 20 changes are off by 23%, 24% and 26% of their mean size (mark 50%); the sign is right in 20, 20 and 20 of 20 (mark 80%). That passes. Scored again afterwards, with each polar cell's own permittivity: 20 changes are off by 24%, 26% and 26% of their mean size; the sign is right in 20, 19 and 20 of 20.", "1/ε with doping or alloying, in rutile, perovskites and MgO, where Al in rutile has only a sign, in r²SCAN+rVV10, PBEsol and the LDA: 7 changes are off by 132%, 122% and 136% of their mean size (mark 50%); the sign is right in 8, 5 and 7 of 10 (mark 80%). That misses. Scored again afterwards, with each polar cell's own permittivity: 7 changes are off by 62%, 72% and 63% of their mean size; the sign is right in 8, 6 and 7 of 10.", "SrTiO₃'s permittivity between ±1 MV/cm at room temperature, from a fit that is probably extrapolated, and which of two directions in rutile a field lowers more, in r²SCAN+rVV10, PBEsol and the LDA: 1 value is off by 39%, 54% and 17%, or with signs 39%, 54% and 17% (mark 30%); the sign is right in 1, 1 and 1 of 1 (mark 100%). That misses.", "Undoped oxides' soft modes at room temperature, in r²SCAN+rVV10, PBEsol and the LDA: 11 values are off by a mean 17%, 27% and 15%, or with signs −14%, −27% and −9% (mark 15%). That misses.", "Undoped oxides' lattice constants at room temperature, in r²SCAN+rVV10, PBEsol and the LDA: 12 values are off by a mean 0.2%, 0.3% and 1.2%, or with signs −0.2%, −0.3% and −1.2% (mark 0.5%). That passes.", "Undoped oxides' optical permittivity, which for the first method is PBEsol's on its structure, in r²SCAN+rVV10, PBEsol and the LDA: 7 values are off by a mean 15%, 16% and 15%, or with signs 15%, 16% and 15% (mark 10%). That misses.", "Undoped oxides' gaps, mostly optical ones, in HSE06, the dielectric-dependent hybrid, r²SCAN+rVV10, PBEsol and the LDA: 18 values are off by a mean 8%, 6%, 29%, 42% and 40%, or with signs −2.6%, 3.0%, −29%, −42% and −40% (mark 10%); 11 changes are off by 38%, 20%, 38%, 48% and 43% of their mean size (mark 50%); the sign is right in 10, 11, 10, 9 and 10 of 11 (mark 80%). That passes.", "Undoped rutile TiO₂ is much too soft here. Its permittivity in r²SCAN+rVV10 is about 270 along a and 440 along c, against a measured 90 and 167 at room temperature, and 115 and 251 at 4 K (Samara and Peercy). So it probably turns polar too readily with strain or dopants. In PBEsol even the stress-free crystal distorts, by its vibration at (½, ½, ¼), which the real one doesn't.", "A ferroelectric cell's permittivity is that of one frozen domain. So a dopant or strain that makes it more polar can lower it here, and yet raise it at room temperature, by bringing the Curie point nearer. No such permittivity has a check against measurements.", "A finer k-mesh moved a soft mode's force constant by up to 0.1 eV/Å² in rutile, anatase and SrTiO₃, which is about 3% of a permittivity of 100, and 30% of one of 1,000. Equivalent axes can differ by as much. Four cases were repeated whole on finer meshes, which moved their gaps by under 1%.", "In the first 63 repeats in Quantum ESPRESSO, with other potentials, PBEsol's 1/ε differed by a median 3%. Soft crystals differed more: KTaO₃'s permittivity was about 330 here and 2,500 there, and BaO's 109 and 75.", "A doped cell is one arrangement, and not an average over them. So the arrangement, and the cell's shape, can decide the sign of a change, and of a trend with the share.", "The learned potential slightly favours polar forms. Of the first 135 cells that were searched again from another seed, two ended lower, by 1 and 4 meV per formula unit. "], "doubts": ["Some of these results are doubtful; see the notes after them."], "static_permittivity_along_a_b_c": {"r²SCAN+rVV10": [144, 144, 102], "PBEsol": [171, 171, 122], "LDA": [131, 131, 101]}, "mean_static_permittivity": {"r²SCAN+rVV10": 130, "PBEsol": 155, "LDA": 121}, "principal_static_permittivities": {"r²SCAN+rVV10": [99.6, 118, 173], "PBEsol": [114, 169, 181], "LDA": [101, 105, 158]}, "optical_permittivity_along_a_b_c": {"PBEsol on the r²SCAN+rVV10 structure": [6.61, 6.61, 7.67], "PBEsol": [6.52, 6.52, 7.63], "LDA": [6.68, 6.68, 7.72]}, "along b (the most polarisable axis in PBEsol)": {"static_permittivity's_numerical_range": {"r²SCAN+rVV10": [135, 157], "PBEsol": [154, 195], "LDA": [124, 139]}, "permittivity_between_fields_of_±1_MV_per_cm": {"r²SCAN+rVV10": 178, "PBEsol": 154, "LDA": 161}, "polarisation_gained_in_each_field_uC_per_cm2": {"r²SCAN+rVV10": [11.88, 19.48], "PBEsol": [14.08, 12.99], "LDA": [10.68, 17.61]}, "energy_stored_in_each_field_J_per_cm3": {"r²SCAN+rVV10": [5.73, 6.3], "PBEsol": [6.81, 6.13], "LDA": [5.16, 5.46]}}, "soft_mode_along_a_b_c_per_cm": {"r²SCAN+rVV10": [72, 72, 107], "PBEsol": [48, 48, 102], "LDA": [75, 75, 122]}, "its_share_of_the_ions'_permittivity": {"r²SCAN+rVV10": [0.16, 0.16, 0.13], "PBEsol": [0.13, 0.13, 0.19], "LDA": [0.15, 0.15, 0.12]}, "the_cell's_lowest_and_highest_optical_vibration_per_cm": {"PBEsol": [46, 830]}, "gap_eV": {"r²SCAN+rVV10": 2.37, "PBEsol": 2.0, "LDA": 1.95, "HSE06": 3.6, "dielectric-dependent hybrid": 3.34}, "dielectric-dependent_hybrid's_share_of_exact_exchange": 0.144, "space_group": {"r²SCAN+rVV10": "Cm, with a polar distortion", "PBEsol": "Cm, with a polar distortion", "LDA": "Cm, with a polar distortion"}, "a_b_c_A": {"r²SCAN+rVV10": [4.601, 4.601, 2.971], "PBEsol": [4.613, 4.613, 2.962], "LDA": [4.57, 4.57, 2.941]}, "angles_deg": {"r²SCAN+rVV10": [90.0, 90.0, 90.2], "PBEsol": [90.0, 90.0, 90.1], "LDA": [90.0, 90.0, 90.2]}, "volume_per_formula_unit_A3": {"r²SCAN+rVV10": 31.44, "PBEsol": 31.52, "LDA": 30.72}, "mean_polar_shift_of_Ti_along_a_b_c_A": {"r²SCAN+rVV10": [0.02, 0.02, -0.029], "PBEsol": [0.023, 0.023, -0.032], "LDA": [0.016, 0.016, -0.029]}, "polarisation_of_the_ions'_shifts_by_formal_charges_uC_per_cm2": {"r²SCAN+rVV10": 6.0, "PBEsol": 6.6, "LDA": 5.9}, "what_explains_them_in_r²SCAN+rVV10": {"by_element": {"Ti": {"mean_bond_A": 1.952, "shortest_bond_A": 1.837, "coordination": 5.8, "largest_shift_A": 0.14, "mean_PBEsol_born_charge_along_a_b_c_e": [6.0, 6.0, 7.06]}, "Ga": {"mean_bond_A": 1.981, "shortest_bond_A": 1.964, "coordination": 6.0, "largest_shift_A": 0.01, "mean_PBEsol_born_charge_along_a_b_c_e": [3.85, 3.85, 4.47]}, "Ta": {"mean_bond_A": 1.976, "shortest_bond_A": 1.952, "coordination": 6.0, "largest_shift_A": 0.03, "mean_PBEsol_born_charge_along_a_b_c_e": [7.22, 7.22, 8.6]}, "O": {"largest_shift_A": 0.03, "mean_PBEsol_born_charge_along_a_b_c_e": [-2.94, -2.94, -3.46]}}, "framework's_bonds": {"ideal": 48, "lost": 0, "new": 0}, "valence_edge": {"over_the_mean_potential_at_the_oxygen_cores_eV": 122.76, "elements'_shares": {"O": 0.98}}, "conduction_edge": {"over_the_mean_potential_at_the_oxygen_cores_eV": 125.13, "elements'_shares": {"Ti": 0.87, "O": 0.07, "Ta": 0.05}}}, "changes": {"from": "rutile TiO₂, stress-free", "1000 over the mean static permittivity": {"r²SCAN+rVV10": 4.6, "PBEsol": 4.4, "LDA": 4.2, "methods_agree_on_the_sign": "yes"}, "the permittivity between fields of ±1 MV/cm along the most polarisable axis": {"r²SCAN+rVV10": -126.0, "PBEsol": -261.0, "LDA": -111.0, "methods_agree_on_the_sign": "yes"}, "the gap, in eV": {"r²SCAN+rVV10": 0.16, "PBEsol": 0.13, "LDA": 0.11, "HSE06": 0.2, "dielectric-dependent hybrid": 0.34, "methods_agree_on_the_sign": "yes"}}, "r²SCAN+rVV10_structure": {"cell_A": [[4.594, 4.594, -0.002], [4.608, -4.608, 0.0], [-4.6, 0.009, -5.94]], "fractional_positions": {"Ti": "0.3692 0.8778 0.7556; 0.8974 0.3806 0.7612; 0.2571 0.2483 0.4966; 0.6262 0.1276 0.2552; 0.0001 0.0076 0.0151; 0.5063 0.4936 0.9872", "Ga": "0.1235 0.6249 0.2499", "Ta": "0.7451 0.7503 0.5007", "O": "0.3730 0.1780 0.7469; 0.3730 0.5689 0.7469; 0.0537 0.7514 0.5028; 0.4452 0.7509 0.5018; 0.1228 0.3183 0.2495; 0.1228 0.9312 0.2495; 0.1976 0.4988 0.9977; 0.8752 0.0734 0.7518; 0.8752 0.6785 0.7518; 0.5524 0.2483 0.4965; 0.9429 0.2494 0.4988; 0.6235 0.4260 0.2463; 0.3025 0.9993 0.9987; 0.6921 0.9986 0.9973; 0.6235 0.8203 0.2463; 0.7997 0.4979 0.9959"}}, "notes_on_the_results": {"doubts": ["In r²SCAN+rVV10 and the LDA a field of 1 MV/cm seems to switch the cell to another polarisation or form, which may even lie slightly lower, so the permittivity between the fields includes that jump, and may not be reversible.", "In r²SCAN+rVV10, PBEsol and the LDA the cell is polar, so its permittivity may be a frozen ferroelectric's, and far from that at room temperature."]}, "run_times": ["a search with the learned potential PET-MAD, 3 runs (24 atoms): 88 to 133 s each on 16 vCPUs (Intel Xeon).", "PBEsol relaxation in VASP, 13 runs (24 atoms): 74 to 440 s each on 16 vCPUs (AMD EPYC, Intel Xeon).", "PBEsol forces on displaced atoms in VASP, 9 runs (24 atoms): 728 to 1,270 s each on 16 vCPUs (AMD EPYC, Intel Xeon).", "r²SCAN+rVV10 relaxation in VASP, 3 runs (24 atoms): 562 to 1,980 s each on 16 vCPUs (AMD EPYC).", "PBEsol permittivity and Born charges by perturbation theory in VASP, 3 runs (24 atoms): 975 to 1,420 s each on 16 vCPUs (AMD EPYC).", "r²SCAN+rVV10 forces on displaced atoms in VASP, 6 runs (24 atoms): 684 to 1,329 s each on 16 vCPUs (AMD EPYC, Intel Xeon).", "r²SCAN+rVV10 forces on a crystal that slides across the grid in VASP, 2 runs (24 atoms): 532 to 930 s each on 16 vCPUs (AMD EPYC).", "r²SCAN+rVV10 relaxation under constant forces in VASP, 7 runs (24 atoms): 1,343 to 2,115 s each on 16 vCPUs (AMD EPYC, Intel Xeon).", "r²SCAN+rVV10 levels on a fine mesh in VASP (24 atoms): 1,005 s on 16 vCPUs (AMD EPYC).", "PBEsol relaxation under constant forces in VASP, 2 runs (24 atoms): 636 to 667 s each on 16 vCPUs (AMD EPYC).", "PBEsol levels on a fine mesh in VASP, 4 runs (24 atoms): 224 to 325 s each on 16 vCPUs (AMD EPYC, Intel Xeon).", "LDA relaxation in VASP, 3 runs (24 atoms): 97 to 645 s each on 16 vCPUs (AMD EPYC).", "LDA forces on displaced atoms in VASP, 4 runs (24 atoms): 282 to 823 s each on 16 vCPUs (AMD EPYC, Intel Xeon).", "LDA permittivity and Born charges by perturbation theory in VASP (24 atoms): 925 s on 16 vCPUs (AMD EPYC).", "LDA relaxation under constant forces in VASP, 2 runs (24 atoms): 244 to 746 s each on 16 vCPUs (Intel Xeon).", "LDA levels on a fine mesh in VASP (24 atoms): 274 s on 16 vCPUs (Intel Xeon).", "HSE06 single point in VASP, 3 runs (24 atoms): 997 to 1,700 s each on 32 vCPUs (AMD EPYC).", "dielectric-dependent hybrid single point in VASP (24 atoms): 983 s on 32 vCPUs (AMD EPYC).", "a search with the learned potential PET-MAD (24 atoms): 93 s on 32 vCPUs (Intel Xeon)."]}